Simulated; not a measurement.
{"formula": "LaSe2", "space_group": "Pma2", "property": "relaxed structure and formation energy", "method": {"name": "r²SCAN+rVV10", "program": "dft"}, "notes": ["A learned potential took the relaxation's first steps, and DFT finished it. No distortion of lower symmetry was looked for, except any that an order of spins or orbitals brings, so the crystal may be unstable against one.", "The hull is built from a list of measured and predicted phases of these elements, in the same method. Most of those were relaxed by a learned potential and then loosely by DFT, which in a few left the potential's cell as it was.", "A label such as La1 counts that element's sites, in the structure's order.", "The formation energy is relative to double hcp La and trigonal Se."], "caution": "Some of these results are doubtful; see the notes after them.", "values": {"formation_energy_eV_per_atom": -2.036, "energy_above_hull_meV_per_atom": 7, "cohesive_energy_eV_per_atom": 5.25, "band_gap_eV": 0.35, "gap_is_direct": false, "least_direct_gap_eV": 0.88, "density_g_per_cm3": 6.35, "volume_Å3_per_atom": 25.86, "magnetic_order": "none", "dimensions_of_bonding": 3, "is_polar": true, "nearest_neighbours_Å": {"Se–Se": 2.7, "La–Se": 3.0}, "neighbours": {"La1": "9 Se at 3.07 to 3.21 Å", "La2": "9 Se at 3.00 to 3.40 Å", "Se1": "5 La (2 at 3.00, 1 at 3.09 and 2 at 3.20 Å)", "Se2": "2 Se at 2.70 Å (179° apart) and 4 La (2 at 3.16 and 2 at 3.22 Å)", "Se3": "5 La (2 at 3.07, 1 at 3.08 and 2 at 3.13 Å)", "Se4": "2 Se at 2.70 Å (103° apart) and 4 La (1 at 3.01, 2 at 3.21 and 1 at 3.40 Å)"}, "lowest_mixture_of_other_formulas": [{"formula": "La10Se19", "space_group": "P4_2/n", "share_of_atoms": 0.967, "formation_energy_eV_per_atom": -2.102, "structure_is_from": "the Materials Project"}, {"formula": "Se", "share_of_atoms": 0.033}], "energy_above_that_mixture_meV_per_atom": -4}, "measured": ["Measured on LaSe2 (P21/c): band gap 1.06 eV (film, optical transmission)."], "structure": {"cell": {"a": 8.485, "b": 4.248, "c": 8.61}, "sites": [["La", "2a", 0, 0, 0], ["La", "2c", 0.25, 0.4644, 0.4474], ["Se", "2a", 0, 0, 0.3587], ["Se", "2b", 0, 0.5, 0.7277], ["Se", "2c", 0.25, 0.4906, 0.0904], ["Se", "2c", 0.25, 0.8942, 0.7247]], "relaxed_in": "r²SCAN+rVV10", "before_relaxation": {"source": "a guess, made by putting other elements into another crystal's structure, and relaxing or resizing it with learned potentials", "space_group": "Pma2", "cell": {"a": 8.516, "b": 4.265, "c": 8.634}, "sites": [["La", "2a", 0, 0, 0], ["La", "2c", 0.25, 0.4656, 0.447], ["Se", "2a", 0, 0, 0.3591], ["Se", "2b", 0, 0.5, 0.7271], ["Se", "2c", 0.25, 0.4901, 0.0893], ["Se", "2c", 0.25, 0.8984, 0.7238]]}}, "notes_on_the_results": {"notes": ["With a gap as narrow as this crystal's, r²SCAN+rVV10 can put the wrong valley lowest, as it does in Ge.", "Through its 9 Se, each La shares faces with 4 La, edges with 8 La, and corners with 4 La.", "The crystal lies 7 meV per atom above another structure of this formula, one from the Materials Project in space group P2_1/c. That structure has a formation energy of −2.043 eV per atom and 26.0 Å³ per atom, and is listed with 12 atoms in its primitive cell. On its own mesh of k-points, that structure's gap is 0.7 eV in r²SCAN+rVV10 (a full calculation, which looks between those k-points, may find it up to 1 eV narrower, or closed).", "The relaxed crystal is itself among the listed phases, one built by analogy with a form of LaTe₂.", "No moments survive from a start with parallel spins.", "The band gap is indirect, from a point near k = (0.48, 0.5, 0.45) to Γ. The least direct gap lies at Γ. Here k is in the reciprocal axes of the conventional cell.", "In r²SCAN+rVV10, a gap as narrow as this crystal's is often half the real one, or less."], "on_the_method": {"known_error": "On compounds with a large volume per atom in our tests, it missed measured formation enthalpies by 0.06 eV per atom and volumes by 1.7% on average. Its competing phases and elements may have used any of our builds. Put on one zero, their energies agreed within 0.13 meV per atom in nine of ten, but about one magnetic run in fifty ended in another state."}}, "run_times": {"relaxation_and_ground_state": ["The learned potential PET-MAD, first guess at the structure, which DFT may not use (12 atoms): 12 s on 4 vCPUs (AMD EPYC).", "r²SCAN+rVV10 single point, 2 runs (12 atoms): 35 s (108 k-points) and 39 s (32 k-points, spin-polarised) on 4 vCPUs (Intel Xeon).", "r²SCAN+rVV10 single point (12 atoms, 192 k-points): 11 s on 16 vCPUs (AMD EPYC).", "r²SCAN+rVV10 relaxation (12 atoms, 72 k-points, 6 steps): 15 s on 16 vCPUs (AMD EPYC).", "r²SCAN+rVV10 single point with band energies, 3 runs (12 atoms, 72 k-points): from 11 s (bands at 30 k-points) to 21 s (bands at 112 k-points) on 16 vCPUs (AMD EPYC), summing to 48 s.", "r²SCAN+rVV10 single point with band energies, 3 runs (12 atoms, 72 k-points): from 32 s (bands at 20 k-points) to 48 s (bands at 23 k-points) on 4 vCPUs (Intel Xeon), summing to 1.9 min.", "Together these used 33 vCPU-minutes."]}}